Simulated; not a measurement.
{"formula": "La3Rh2Pd2Sn4", "space_group": "Immm", "property": "optical response and colour of a metal", "method": {"name": "r²SCAN", "program": "dft", "known_error": "In our tests on 21 metals, its reflectance near 633 nm missed the measured one by 4 percentage points in the median, but by 19 to 28 in copper, TiN and AuAl₂, and in an earlier test by 38 in VN."}, "notes": ["The spectrum is that of independent particles, without local fields or spin–orbit coupling. The free electrons' damping isn't calculated, but taken as 0.1 eV. The transitions between bands are smeared by 0.1 eV, and their lifetimes, which would smooth peaks and dips, are left out.", "A reflectance is a flat surface's at normal incidence, and the colour is that of its mirror reflection in daylight. They and ε are means over polarisations. The film is free-standing and has that mean ε, and the sunlight is AM1.5G. The sphere is far smaller than the wavelength, and a value for a range is a mean over photon energy.", "r²SCAN misplaces the f levels of La, so the transitions from or to them are unreliable.", "The lowest plasmon is taken as the first energy at which ε₁ rises through zero with an ε₂ under 2, or under 5 if that zero is sharp. The strongest peak of energy loss can lie far higher. Over 8 eV ε₁ often grazes zero, so the plasmon can be many eV wide, and another zero could have counted. Its energy hasn't been tested against measurement."], "structure": {"cell": {"a": 4.283, "b": 4.634, "c": 26.779}, "sites": [["La", "2a", 0, 0, 0], ["La", "4j", 0.5, 0, 0.3487], ["Rh", "4i", 0, 0, 0.2527], ["Pd", "4j", 0.5, 0, 0.0992], ["Sn", "4i", 0, 0, 0.4471], ["Sn", "4j", 0.5, 0, 0.1977]], "relaxed_in": "r²SCAN", "starting_structure": "a calculated one from the Open Quantum Materials Database"}, "values": {"unscreened_plasma_energy_of_free_electrons_eV": 2.77, "least_unscreened_plasma_energy_over_polarisations_eV": 2.43, "polarisation_of_plasmon_and_onset": "along a", "lowest_plasmon_eV": 12.04, "interband_onset_eV": null, "reflectance_percent": {"450 nm": 41, "550 nm": 44, "633 nm": 44, "650 nm": 44}, "permittivity_at_633_nm": {"ε1": 2.5, "ε2": 13}, "interband_ε2": {"0.5 eV": 47, "0.75 eV": 48, "1 eV": 33, "1.25 eV": 19, "1.5 eV": 16, "2 eV": 13, "3 eV": 11, "5 eV": 7.3}, "colour_CIELAB": {"L*": 72, "a*": -1, "b*": 2, "C*": 3}, "sunlight_absorbed_by_an_opaque_piece_percent": 49, "daylight_through_a_10_nm_film_percent": 33, "width_of_hyperbolic_range_eV": 0.0, "absorption_of_a_small_sphere_in_water_um2_per_um3": {"400 to 700 nm": 18, "700 to 1350 nm": 7.0}, "mean_interband_ε2_from_800_to_2500_nm": 32}, "ground_state": {"method": "r²SCAN", "program": "dft", "energy_above_hull_meV_per_atom": 39, "magnetic_order": "none"}, "notes_on_the_results": {"notes": ["The free electrons' plasma energy is 2.77 eV (3.4 along a, 2.4 along b and 2.4 along c). The plasmon is given for light polarised along a, where the crystal conducts best. That polarisation's ε₁ first rises through zero at 1.20 eV, but with an ε₂ of 17 that is too damped to count as a plasmon. The lowest zero that is sharp, or has little loss, is the plasmon at 12.04 eV.", "For light polarised along a, the ε₂ of the transitions between bands is already over 1 at 0.3 eV, the lowest energy that is looked at, so no onset is given. A clear window, in which it stays under 1 just above the plasmon, is looked for only where the plasmon lies under 5 eV.", "At 633 nm, by axis, ε is 4.9 + 12i along a, 3.0 + 15i along b and −0.21 + 11i along c. Depending on the polarisation, it reflects 40% along a, 46% along b and 44% along c, a contrast of 5 points by the unrounded values.", "The absorption of a small sphere of it in water has no strong, clear peak between 0.5 and 5 eV, but rises to 65 μm² per μm³ by 5 eV. The sphere's plasmon needs ε₁ near −3.5 and a small ε₂.", "From 0.3 eV, the lowest energy that is looked at, to 1.98 eV, ε₁ is negative for one polarisation and positive for another, and that is the widest of several such stretches. But to count as hyperbolic it has to be larger in size than ε₂ in both, and no such range is 0.05 eV wide. Within that stretch it comes nearest at 0.60 eV, where ε is −15 + 33i along a, 6.9 + 44i along b and 29 + 66i along c."]}, "run_times": {"this_property": ["r²SCAN single point with independent-particle optics (11 atoms, 240 k-points, 212 bands, k·p interpolation between the k-points): 4.8 min on 4 vCPUs (AMD EPYC)."]}}